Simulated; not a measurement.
{"formula": "Ce5Si4", "space_group": "P4_12_12", "property": "Bader charges", "method": {"name": "r²SCAN, with Bader's analysis of the density", "program": "our DFT code", "known_error": "In our tests on over 100 crystals, our DFT code's and VASP's mean charges of an element differed by 0.01 e in the median, and by about 0.3 e at most, in perchlorates, where our DFT code's match a calculation with all the electrons."}, "notes": ["Sites are numbered by element in the order of the structure's list, and are given only where an element's atoms differ by 0.05 e or more.", "A Bader charge is not an oxidation state: in a salt it's usually smaller, and in an alloy it also counts how the atoms share the space.", "Our own script averages the atoms' charges, and gives any maximum of the density on a bond between two like atoms of a non-metal or metalloid to those atoms.", "Electrons between the atoms, as in an electride, count as an atom's unless the density has a maximum there.", "The remaining notes are on the crystal's structure and ground state.", "r²SCAN leaves the 4f electron of trivalent Ce at the Fermi level, which can make an insulator a metal. A partly filled 4f shell has several states in r²SCAN, and a calculation can end in one that is up to 0.1 eV per atom above the lowest.", "r²SCAN can give a metal moments that are too large, or that the real one lacks, and can choose the wrong order."], "structure": {"cell": {"a": 7.927, "c": 15.023}, "sites": [["Ce", "4a", 0.1877, 0.1877, 0], ["Ce", "8b", 0.0094, 0.1295, 0.6254], ["Ce", "8b", 0.0072, 0.6301, 0.7034], ["Si", "8b", 0.0765, 0.2916, 0.8076], ["Si", "8b", 0.161, 0.795, 0.9459]], "relaxed_in": "r²SCAN", "starting_structure": "a calculated one from the Materials Project"}, "values": {"mean_charges_e": {"Ce": 1.22, "Si": -1.53}, "charges_of_unlike_sites_e": {"Ce1": 1.09, "Ce2": 1.22, "Ce3": 1.29}, "mean_basin_volumes_Å3": {"Ce": 24.1, "Si": 28.8}}, "ground_state": {"method": "r²SCAN", "program": "our DFT code", "energy_above_hull_meV_per_atom": 0, "magnetic_order": "ferromagnetic"}, "run_times": {"this_property": ["Our DFT code, r²SCAN single point with Bader charges (36 atoms, 100 k-points, spin-polarised): 73 min on 16 vCPUs (AMD EPYC)."]}}